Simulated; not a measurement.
{"formula": "AgTe3", "space_group": "Im-3m", "property": "surface energy and work function", "of": {"face": "(2 1 1)", "terminations": ["AgTe, with 2 Te at 1.24 Å beneath it as cut", "2 Te, with AgTe at 1.24 Å beneath it as cut"]}, "method": {"name": "r²SCAN+rVV10 on a slab", "program": "dft", "known_error": "In our r²SCAN tests, work functions were 0.2 eV too low on average and up to 0.7 (37 faces of 16 crystals), and five elements' mean surface energies within 21% of measurement; compounds' are untested."}, "notes": ["The surface stress is rough: in our test on one face of a metal, it went from 0.8 to 1.9 N/m with the mesh and the thickness.", "The cut breaks 8.9 Ag–Te (3.04 Å) and 8.9 Te–Te (3.04 Å) bonds per nm², for the two new faces together.", "The slab's two sides differ, so its energy and stress are their means, and any pair of numbers is in the order of the terminations.", "The slab is bare and stoichiometric. A learned potential (PET-OMat) chose its cut and starting positions, from which r²SCAN+rVV10 relaxed it, with its middle held. A reconstruction may have been missed, and no other thickness was tried.", "The values leave out spin–orbit coupling.", "The remaining notes are on the crystal's structure and ground state.", "The measured crystal that matches it was made under high pressure, and may be only metastable at normal pressure."], "caution": "Some of these results are doubtful; see the notes after them.", "values": {"mean_surface_energy_J_per_m2": 0.41, "work_function_eV": [5.1, 4.74], "mean_tensile_surface_stress_averaged_over_directions_N_per_m": 0.3, "outer_atoms_move_out_from_slab_middle_A": [{"Te": -0.31, "Ag": -0.94}, {"Te": -0.14}]}, "structure": {"cell": {"a": 6.074}, "sites": [["Ag", "2a", 0, 0, 0], ["Te", "6b", 0, 0.5, 0.5]], "relaxed_in": "r²SCAN+rVV10", "starting_structure": "a measured one from the Crystallography Open Database", "slab": {"atoms": 24, "thickness_A": 14.9, "surface_cell": {"a": 5.26, "b": 8.59, "gamma": 90.0}}}, "ground_state": {"method": "r²SCAN+rVV10", "program": "dft", "energy_above_hull_meV_per_atom": 11, "magnetic_order": "none"}, "notes_on_the_results": {"notes": ["Relaxing moves Ag atoms by up to 1.0 Å, so the values are of a face that has rearranged, and may no longer end as it was cut.", "Another cut of this face gives 0.42 J/m².", "The remaining notes are on the crystal's structure and ground state.", "The crystal's relaxation began in space group R3m with 4 atoms in the primitive cell, and ended within 0.03 Å of the higher symmetry of space group Im-3m."]}, "run_times": {"this_property": ["The learned potential PET-OMat, first guess at the structure, which DFT may not use (4 atoms): 9 s on 4 vCPUs (AMD EPYC).", "The learned potential PET-OMat, screening and relaxations of candidate slabs, 3 runs (at most 112 atoms): from 39 s (1 face) to 1.9 min (9 faces) on 16 vCPUs, summing to 3.3 min.", "r²SCAN+rVV10 relaxation in a fixed cell, 5 runs (cell with vacuum): from 29 s (16 atoms, 49 k-points, 5 steps) to 3.6 min (48 atoms, 20 k-points, 6 steps) on 16 vCPUs (AMD EPYC), summing to 8.6 min.", "r²SCAN+rVV10 single point, 8 runs: from 26 s (4 atoms, 2,079 k-points) to 2.2 min (48 atoms, 42 k-points, cell with vacuum) on 16 vCPUs (AMD EPYC), summing to 8.4 min.", "r²SCAN+rVV10 single point, 2 runs (4 atoms): 54 s (1,782 k-points) and 57 s (1,936 k-points) on 4 vCPUs (AMD EPYC).", "Together these used 5.5 vCPU-hours.", "These runs were for 5 cuts of its faces together."]}}